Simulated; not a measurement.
{"material": "amorphous SiO₂/largely crystalline HfO₂ with an oxide layer of 75% P and 25% Ga", "family": "dipole layers between amorphous silica and largely crystalline hafnia", "design": {"dopant": "P", "codopant": "Ga", "share": 25}, "added_cations_1e14_per_cm2": {"Ga": 1.81, "P": 5.44}, "method": "Learned potentials made this structure. NEP89 quenched the two films, and PET-MAD relaxed them, and then, with every mass set to 25 u, melted the middle of the stack at 5000 K, held it at 3200 K for 4.5 ps, cooled it to 1400 K in 9 ps and then to 100 K, and relaxed it. r²SCAN at 500 eV (PAW, Γ point, dipole correction) then relaxed it for up to 12 steps, towards 0.12 eV/Å. Atoms tagged 0 stayed where the potentials put them, and those tagged 2 moved as one body. The undoped stacks' and crystalline oxides' values were calculated beforehand in the DFT code, with the same PAW files. A threshold shift is the vacuum step of a blank, which is the same stack with a layer of HfO₂, less this stack's. In trials with P alone, no chain of bonds joined the silica to the hafnia in 3 of 16 cells. The shift of such a cell is that of two separate faces with the oxide between them, and not of a bonded gate stack.", "check_against_measurements": "This method missed its check: for six elements, differences between mean shifts were 0.32 V off, where 0.25 was allowed and predicting no change gives 0.44. That supports a large change's direction, and not its size. The other quantities are unchecked. No measured shift was compared for Ga. No measured shift was compared for P.", "limits": "There is no silicon channel, gate metal or fixed charge, and the layer was put at the interface by hand. The potentials have no explicit long-range electrostatics. PET-MAD's energies favour large dipoles more than r²SCAN's do, so it probably exaggerates differences between layers. The slab's free faces can set its gap. The melt's height is fixed by an assumed volume for each oxide, which the added thickness mostly repeats.", "note": "This is one small glass. Its step scatters from glass to glass by 0.6 to 1.2 V, depending on the layer, so only the mean of many is a prediction. A state's shares are as the DFT code divides it among the atoms, and another division would give other shares.", "zero_of_the_shifts": "The blank only adds HfO₂ to HfO₂, which should shift nothing, yet its vacuum step lies 0.26 ± 0.05 V from that of the stack with no layer, for an unknown cause. So the zero of these shifts is unsure by about that much, and those from the blank were mostly more negative than the measured ones.", "threshold_shift_of_all_cells_V": {"mean": -0.287, "standard_error": 0.1, "cells": 124, "mean_from_the_stack_with_no_layer": -0.021}, "r2SCAN": {"vacuum_step_hafnia_less_silica_eV": -0.884, "slab_gap_eV": 4.235, "highest_filled_state_shares": {"Si": 0.0, "O": 0.95, "Hf": 0.05, "Ga": 0.0, "P": 0.0}, "lowest_empty_state_shares": {"Si": 0.03, "O": 0.48, "Hf": 0.39, "Ga": 0.08, "P": 0.02}, "threshold_shift_V": -1.138, "largest_force_left_eV_per_angstrom": 0.457, "dopants": {"Ga": {"effective_coordination_number": 3.93, "oxygen_bond_angstrom": 1.849, "share_of_its_oxygens_on_Si": 0.62, "share_of_its_oxygens_on_Hf": 0.12}, "P": {"effective_coordination_number": 3.94, "oxygen_bond_angstrom": 1.536, "share_of_its_oxygens_on_Si": 0.22, "share_of_its_oxygens_on_Hf": 0.57}}, "Si_O_Si_bridges": 43, "oxygens_on_one_Si": 10, "O_O_bonds": 0}, "structure_from_the_learned_potentials": {"cell_angstrom": [10.5, 10.5, 30.0], "elements": "Si O Si O Si O Si Si O O O Si O Si O O O Si O O O O Si O Si O O O O Si O O O O O O Si Si Si Si Si O O O O O Si O O O O O O O O O Si O O O Si Si O O O Si O Si O O Si Si O O Hf Hf O O Hf O Hf O O O O Hf Hf O Hf O Hf O O Hf O O O O O Hf O Hf O O O O Hf O O O O Hf O O Hf O O Hf Hf O O Hf O Hf Hf O Hf O O O Hf O O O Hf O O O O O O Hf Hf O O Ga O O P O P O O O P P O P O O Ga O O O O O O O P O", "tags": "01010000111111011111110110011001001011101000011110000010000101001101001012122112212112211222111221112121111122121111221112221212122122122212122211111111111111111111111111", "positions_angstrom": [[3.743, 9.258, 7.277], [8.349, 7.474, 15.429], [0.996, 9.025, 6.436], [1.682, 10.24, 10.098], [5.669, 6.847, 7.444], [3.729, 0.395, 7.491], [1.188, 6.043, 6.116], [9.689, 3.949, 5.885], [7.727, 9.504, 12.602], [1.513, 6.875, 15.051], [10.312, 3.234, 12.285], [8.718, 1.118, 9.314], [1.294, 7.681, 10.197], [10.443, 3.112, 10.666], [6.398, 7.084, 8.869], [8.491, 5.019, 16.096], [3.783, 1.251, 10.488], [1.175, 5.883, 13.802], [0.111, 4.546, 9.958], [8.771, 10.282, 10.228], [5.387, 4.882, 12.66], [1.228, 2.254, 10.23], [3.985, 4.706, 6.238], [7.72, 3.665, 12.702], [2.2, 1.096, 10.766], [5.349, 4.508, 5.312], [6.988, 3.467, 7.146], [9.039, 2.393, 10.261], [1.959, 0.966, 12.359], [10.188, 5.199, 8.551], [9.614, 4.097, 7.512], [8.015, 8.676, 17.448], [8.946, 6.193, 8.835], [3.477, 3.138, 6.476], [2.306, 8.785, 12.402], [4.702, 2.614, 8.558], [6.54, 4.24, 11.726], [8.687, 9.109, 11.345], [4.492, 2.704, 10.184], [4.295, 1.884, 7.174], [9.006, 2.844, 13.167], [2.595, 9.152, 6.128], [4.532, 5.652, 7.488], [8.241, 4.316, 5.18], [0.747, 9.041, 8.047], [3.482, 3.733, 10.967], [1.041, 8.002, 11.745], [8.085, 7.775, 10.718], [10.166, 8.82, 11.971], [8.18, 1.117, 6.142], [0.695, 7.567, 5.769], [9.844, 1.242, 8.151], [0.072, 10.287, 5.948], [0.232, 5.026, 5.299], [8.757, 1.252, 13.24], [2.716, 5.594, 5.713], [6.854, 4.629, 5.994], [5.634, 1.477, 6.361], [7.288, 1.22, 8.552], [5.958, 2.969, 10.854], [9.772, 1.103, 6.5], [7.732, 0.127, 13.744], [5.046, 8.304, 6.941], [3.22, 8.6, 8.67], [7.215, 5.303, 10.693], [7.654, 6.552, 9.761], [6.85, 6.189, 6.504], [1.761, 8.89, 9.255], [0.929, 5.877, 7.728], [10.278, 2.436, 5.701], [2.387, 10.185, 13.23], [7.044, 1.832, 7.056], [3.976, 2.929, 18.93], [3.141, 3.002, 22.808], [2.501, 5.082, 16.289], [1.893, 6.494, 24.394], [5.996, 4.748, 24.818], [3.485, 3.473, 16.402], [3.487, 10.186, 20.57], [0.746, 4.745, 24.82], [1.893, 2.996, 24.394], [6.856, 3.792, 20.332], [8.391, 2.996, 22.808], [9.069, 3.497, 18.688], [9.554, 4.643, 21.019], [9.804, 8.244, 23.29], [7.143, 2.997, 24.394], [3.796, 0.225, 18.696], [2.911, 2.841, 20.764], [0.748, 8.245, 24.814], [4.555, 8.248, 23.29], [5.67, 9.998, 23.004], [4.342, 6.132, 19.855], [7.845, 6.532, 17.345], [1.656, 1.205, 16.918], [0.748, 1.247, 24.817], [8.39, 6.499, 22.807], [9.708, 1.248, 21.215], [9.265, 6.041, 18.57], [5.507, 7.633, 19.401], [3.189, 4.75, 24.766], [9.046, 6.685, 20.597], [0.419, 6.493, 23.004], [4.394, 4.203, 21.196], [1.898, 8.754, 20.796], [1.878, 0.966, 20.853], [3.608, 1.654, 17.329], [4.637, 8.496, 20.994], [0.421, 2.997, 23.004], [3.139, 9.996, 22.806], [9.698, 8.457, 21.185], [9.806, 4.744, 23.291], [1.958, 5.402, 18.112], [2.888, 8.96, 16.443], [5.288, 4.381, 19.412], [8.14, 10.022, 15.218], [8.44, 1.25, 24.766], [1.892, 9.995, 24.391], [0.332, 10.116, 20.719], [0.549, 6.589, 20.021], [4.41, 1.321, 21.219], [9.806, 1.247, 23.29], [5.997, 1.246, 24.819], [7.141, 6.497, 24.393], [8.499, 2.864, 20.698], [3.19, 8.247, 24.764], [2.445, 6.77, 20.491], [3.189, 1.248, 24.759], [9.696, 1.639, 17.222], [8.437, 4.748, 24.762], [4.555, 4.748, 23.291], [7.373, 7.397, 19.843], [8.44, 8.247, 24.766], [8.389, 9.998, 22.808], [0.391, 4.704, 19.074], [5.669, 2.997, 23.005], [3.14, 6.497, 22.807], [5.998, 8.249, 24.817], [1.827, 4.55, 20.576], [0.417, 9.996, 23.004], [3.794, 6.618, 16.531], [4.557, 1.247, 23.288], [7.143, 9.997, 24.395], [5.669, 6.499, 23.003], [0.981, 2.579, 18.846], [3.787, 4.027, 12.761], [7.299, 2.548, 17.007], [3.989, 10.392, 13.614], [8.371, 2.267, 17.964], [10.166, 5.341, 14.182], [0.571, 1.374, 17.97], [4.663, 0.998, 15.734], [5.143, 8.426, 17.541], [1.403, 10.076, 14.455], [8.684, 8.816, 16.071], [9.714, 4.487, 15.411], [0.418, 4.361, 16.344], [4.775, 1.096, 14.223], [2.4, 4.788, 13.89], [4.29, 2.4, 13.643], [1.308, 8.674, 15.551], [0.341, 0.084, 18.746], [3.061, 7.865, 18.679], [9.368, 3.136, 14.751], [8.024, 1.423, 19.188], [6.259, 0.832, 13.852], [6.178, 5.815, 18.113], [10.188, 9.009, 16.299], [3.691, 7.963, 17.275], [0.989, 6.526, 12.377]]}, "structure_after_r2SCAN": {"cell_angstrom": [10.5, 10.5, 30.0], "elements": "Si O Si O Si O Si Si O O O Si O Si O O O Si O O O O Si O Si O O O O Si O O O O O O Si Si Si Si Si O O O O O Si O O O O O O O O O Si O O O Si Si O O O Si O Si O O Si Si O O Hf Hf O O Hf O Hf O O O O Hf Hf O Hf O Hf O O Hf O O O O O Hf O Hf O O O O Hf O O O O Hf O O Hf O O Hf Hf O O Hf O Hf Hf O Hf O O O Hf O O O Hf O O O O O O Hf Hf O O Ga O O P O P O O O P P O P O O Ga O O O O O O O P O", "tags": "01010000111111011111110110011001001011101000011110000010000101001101001012122112212112211222111221112121111122121111221112221212122122122212122211111111111111111111111111", "positions_angstrom": [[3.743, 9.258, 7.277], [8.682, 7.372, 15.509], [0.996, 9.025, 6.436], [1.708, 10.263, 10.103], [5.669, 6.847, 7.444], [3.729, 0.395, 7.491], [1.188, 6.043, 6.116], [9.689, 3.949, 5.885], [7.72, 9.494, 12.611], [1.627, 6.957, 15.119], [10.365, 3.151, 12.291], [8.719, 1.113, 9.318], [1.309, 7.72, 10.232], [10.475, 3.094, 10.669], [6.398, 7.084, 8.869], [9.294, 4.946, 16.419], [3.821, 1.249, 10.515], [1.369, 5.973, 13.856], [0.116, 4.532, 9.955], [8.763, 10.274, 10.228], [5.525, 4.871, 12.659], [1.282, 2.263, 10.242], [3.985, 4.706, 6.238], [7.797, 3.596, 12.664], [2.238, 1.1, 10.807], [5.349, 4.508, 5.312], [6.988, 3.467, 7.146], [9.069, 2.38, 10.258], [1.999, 0.986, 12.404], [10.188, 5.199, 8.551], [9.614, 4.097, 7.512], [8.053, 8.549, 17.487], [8.946, 6.193, 8.835], [3.477, 3.138, 6.476], [2.33, 8.869, 12.441], [4.702, 2.614, 8.558], [6.632, 4.202, 11.705], [8.69, 9.107, 11.357], [4.533, 2.695, 10.196], [4.295, 1.884, 7.174], [9.062, 2.782, 13.186], [2.595, 9.152, 6.128], [4.532, 5.652, 7.488], [8.241, 4.316, 5.18], [0.747, 9.041, 8.047], [3.557, 3.734, 11.002], [1.08, 8.063, 11.785], [8.091, 7.772, 10.725], [10.175, 8.846, 11.98], [8.18, 1.117, 6.142], [0.695, 7.567, 5.769], [9.844, 1.242, 8.151], [0.072, 10.287, 5.948], [0.232, 5.026, 5.299], [8.781, 1.196, 13.317], [2.716, 5.594, 5.713], [6.854, 4.629, 5.994], [5.634, 1.477, 6.361], [7.288, 1.22, 8.552], [6.014, 2.945, 10.833], [9.772, 1.103, 6.5], [7.74, 0.074, 13.799], [5.046, 8.304, 6.941], [3.22, 8.6, 8.67], [7.268, 5.275, 10.664], [7.661, 6.554, 9.762], [6.85, 6.189, 6.504], [1.764, 8.908, 9.265], [0.929, 5.877, 7.728], [10.278, 2.436, 5.701], [2.403, 10.231, 13.333], [7.044, 1.832, 7.056], [4.424, 3.199, 19.26], [3.636, 3.324, 23.161], [2.764, 5.103, 16.286], [2.387, 6.816, 24.747], [6.49, 5.071, 25.171], [3.982, 3.7, 16.71], [3.98, 10.504, 20.922], [1.241, 5.067, 25.174], [2.388, 3.319, 24.747], [7.295, 4.138, 20.678], [8.885, 3.318, 23.162], [9.459, 3.801, 19.052], [9.986, 4.934, 21.397], [10.299, 8.567, 23.643], [7.637, 3.319, 24.748], [4.19, 0.488, 19.018], [3.393, 3.14, 21.116], [1.243, 8.567, 25.168], [5.05, 8.571, 23.643], [6.164, 10.32, 23.358], [4.757, 6.484, 20.001], [8.36, 6.408, 17.482], [2.047, 1.494, 17.27], [1.243, 1.569, 25.17], [8.884, 6.822, 23.161], [10.191, 1.584, 21.57], [9.602, 6.367, 18.953], [6.016, 7.926, 19.593], [3.684, 5.072, 25.119], [9.458, 7.011, 20.975], [0.913, 6.815, 23.358], [4.859, 4.585, 21.53], [2.379, 9.098, 21.122], [2.362, 1.289, 21.186], [4.004, 1.89, 17.626], [5.066, 8.763, 21.184], [0.915, 3.319, 23.357], [3.634, 10.318, 23.16], [10.189, 8.771, 21.532], [10.3, 5.067, 23.644], [1.716, 5.458, 17.861], [2.924, 9.01, 16.692], [5.707, 4.676, 19.745], [8.128, 9.879, 15.244], [8.934, 1.572, 25.119], [2.386, 10.317, 24.744], [0.791, 10.442, 21.066], [0.984, 6.841, 20.409], [4.901, 1.65, 21.561], [10.3, 1.57, 23.644], [6.492, 1.569, 25.173], [7.636, 6.82, 24.746], [8.906, 3.175, 21.079], [3.685, 8.569, 25.118], [2.892, 7.125, 20.808], [3.684, 1.571, 25.112], [10.066, 1.928, 17.578], [8.931, 5.07, 25.116], [5.05, 5.07, 23.644], [7.744, 7.728, 20.412], [8.935, 8.57, 25.119], [8.884, 10.321, 23.162], [0.762, 4.996, 19.452], [6.164, 3.32, 23.359], [3.635, 6.82, 23.161], [6.493, 8.572, 25.17], [2.4, 4.882, 20.694], [0.911, 10.318, 23.358], [3.917, 6.7, 16.773], [5.052, 1.569, 23.642], [7.638, 10.319, 24.748], [6.164, 6.821, 23.356], [1.346, 2.85, 19.204], [3.918, 4.061, 12.781], [7.675, 2.868, 17.415], [3.983, 10.455, 13.793], [8.766, 2.562, 18.35], [10.412, 5.265, 14.159], [0.952, 1.661, 18.318], [4.761, 1.115, 15.88], [5.121, 8.565, 17.854], [1.433, 10.087, 14.566], [8.784, 8.757, 16.137], [10.17, 4.309, 15.367], [1.026, 3.898, 15.858], [4.819, 1.142, 14.363], [2.68, 4.97, 13.909], [4.371, 2.443, 13.745], [1.397, 8.727, 15.736], [0.732, 0.361, 19.086], [2.948, 7.816, 18.857], [9.391, 3.135, 14.752], [8.431, 1.714, 19.571], [6.284, 0.796, 13.954], [6.691, 6.056, 18.423], [10.238, 9.133, 16.435], [3.719, 8.012, 17.556], [1.085, 6.603, 12.436]]}, "run_times": ["melt and quench of 2 cells with the learned potential PET-MAD, 64 runs (170 atoms): 2,056 to 5,456 s each on 4 vCPUs (AMD EPYC, Intel Xeon).", "r²SCAN relaxation, 127 runs (170 atoms): 117 to 1,226 s each on 16 vCPUs (AMD EPYC, Intel Xeon).", "HSE06 single point, 4 runs (170 atoms): 515 to 1,251 s each on 16 vCPUs (AMD EPYC, Intel Xeon)."]}